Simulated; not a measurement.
{"formula": "V5Ge3", "space_group": "I4/mcm", "property": "vacancy", "of": {"defect": "V vacancy", "site": ["V", "16k", 0.0763, 0.228, 0], "charge": 0}, "method": {"name": "r²SCAN supercell, relaxed in a fixed cell", "program": "dft", "known_error": "In 25 pure metals the vacancy's energy was 0.3 eV from the measured one on average and up to 1.1 eV off; no alloy or metallic compound was checked, and of magnetic compounds only two oxides, whose O vacancies were 0.3 and 0.9 eV too high."}, "notes": ["It is in an antiferromagnetic supercell of 48 atoms that repeats every 9.6 Å.", "In the compound the chemical potential of V is at most its element's, and wherever it is lower, the vacancy costs less by as much.", "An element's sites are numbered in the order in which the structure lists them.", "The remaining notes are on the crystal's structure and ground state.", "r²SCAN can give a metal moments that are too large, or that the real one lacks, and can choose the wrong order."], "caution": "The crystal's structure or ground state is in some doubt; see the notes after the results.", "structure": {"cell": {"a": 9.584, "c": 4.824}, "sites": [["V", "4b", 0, 0.5, 0.25], ["V", "16k", 0.0763, 0.228, 0], ["Ge", "4a", 0, 0, 0.25], ["Ge", "8h", 0.165, 0.665, 0]], "relaxed_in": "r²SCAN", "starting_structure": "a calculated one from the Materials Project"}, "values": {"formation_energy_with_its_atom_put_in_its_element_eV": 1.97, "the_same_with_no_atom_moved_eV": 2.17, "element_as": "bcc V (space group Im-3m)", "change_of_net_moment_muB": 2.4}, "ground_state": {"method": "r²SCAN", "program": "dft", "energy_above_hull_meV_per_atom": 0, "magnetic_order": "antiferromagnetic"}, "notes_on_the_results": {"notes": ["Of the sites that DFT relaxed, the cheapest is V2.", "Relaxing moves the nearest atoms: 6 Ge by between 0.16 Å inwards and 0.03 Å outwards; 5 V by 0.05 Å outwards on average.", "A learned potential (PET-OMat) gave DFT its first guesses, and found no other low minimum by pushing the atoms around this vacancy. Also relaxed: V1, 0.14 eV higher (its largest move is Ge's 0.13 Å).", "The remaining notes are on the crystal's structure and ground state.", "Learned potentials relaxed some other structures of this formula and put them higher, and DFT didn't calculate them, so one may still be lower."]}, "run_times": {"this_property": ["The learned potential PET-OMat, relaxations of a supercell with a vacancy (47 atoms, 2 defect positions): 36 s on 16 vCPUs (AMD EPYC).", "r²SCAN relaxation in a fixed cell, 3 runs (3×3×3 k-mesh, spin-polarised): from 1.9 min (47 atoms, 5 steps) to 2.5 min (47 atoms, 7 steps) on 16 vCPUs (AMD EPYC), summing to 6.6 min.", "r²SCAN single point, 5 runs (spin-polarised): from 28 s (16 atoms, 648 k-points) to 5.8 min (47 atoms, 6×6×6 k-mesh) on 16 vCPUs (AMD EPYC), summing to 12 min.", "r²SCAN single point (16 atoms, 81 k-points, spin-polarised): 19 s on 4 vCPUs (AMD EPYC).", "Together these used 5.2 vCPU-hours.", "Its runs, timed or not, include those on the perfect crystal, but not any shared ones behind its element's energy."]}}